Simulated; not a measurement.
{"formula": "Sc2Pt2InAl3", "space_group": "Cm", "property": "plasma frequency and Fermi velocity", "method": {"name": "r²SCAN", "program": "The DFT code and BoltzTraP2 26.3.1", "known_error": "In our tests on 28 metals, its plasma frequencies missed the measured ones by 13% in the median and were mostly too high, most of all in the magnets Fe and FeSn, at 1.7 and 2.6 times the measured."}, "notes": ["BoltzTraP2 interpolated the bands from 396 irreducible k-points. The sums over the Fermi surface are at 300 K, without spin–orbit coupling. The plasma frequency is Drude's, unscreened. All electrons are taken to have one mean free path λ, which isn't calculated. Correlations that make electrons heavier are left out."], "values": {"plasma_frequency_eV": 3.88, "rms_fermi_velocity_1e5_m_per_s": 5.34, "resistivity_times_mean_free_path_1e-16_ohm_m2": 19.0, "lowest_plasma_frequency_eV": 2.84, "highest_plasma_frequency_eV": 4.86, "resistivity_times_mean_free_path_along_best_axis_1e-16_ohm_m2": 12.5, "resistivity_times_mean_free_path_along_worst_axis_1e-16_ohm_m2": 33.7}, "structure": {"cell": {"a": 9.874, "b": 4.203, "c": 6.964, "beta": 90.46}, "sites": [["Sc", "2a", 0, 0, 0], ["Sc", "2a", 0.1471, 0, 0.527], ["Pt", "2a", 0.2757, 0, 0.0114], ["Pt", "2a", 0.8566, 0, 0.5354], ["In", "2a", 0.4506, 0, 0.3131], ["Al", "2a", 0.4288, 0, 0.7201], ["Al", "2a", 0.7079, 0, 0.8246], ["Al", "2a", 0.7261, 0, 0.2182]], "relaxed_in": "r²SCAN", "starting_structure": "a calculated one from the Open Quantum Materials Database"}, "ground_state": {"method": "r²SCAN", "program": "dft", "energy_above_hull_meV_per_atom": 33, "magnetic_order": "none"}, "notes_on_the_results": {"notes": ["The plasma frequency is 4.86 eV along b, 3.67 at 3° from the normal to the bc plane and 2.84 at 3° from c, with a root mean square of 3.88. On their own k-mesh, these sums have 0.36 states per eV and atom at the Fermi level.", "The resistivity times λ is 12.5 × 10⁻¹⁶ Ω m² along b, 20.6 at 2° from the normal to the bc plane and 33.7 at 2° from c, with a harmonic mean of 19.0."]}, "run_times": {"this_property": ["r²SCAN single point with band energies, 3 runs (8 atoms, 288 k-points): from 10 s (bands at 148 k-points) to 12 s (bands at 320 k-points) on 16 vCPUs (AMD EPYC), summing to 33 s.", "BoltzTraP2, band interpolation and Boltzmann transport, 2 runs (8 atoms, 5 bands): 7 s (148 irreducible k-points) and 8 s (396 irreducible k-points) on 4 vCPUs (AMD EPYC).", "Together these used 9.8 vCPU-minutes."]}}